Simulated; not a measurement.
{"formula": "Cs2RbGaSb2", "space_group": "Ibam", "property": "orbital make-up of the electronic states", "method": {"name": "r²SCAN+rVV10, with Löwdin's projections of the states", "program": "our DFT code", "known_error": "In our tests on 61 crystals, our DFT code and VASP agreed within 0.05 eV on a centre and 1 point on a share nine times in ten, but another choice of orbitals often changes a share by 10 to 60% of itself, and typically moves a centre by 0.1 eV, or by 0.3 for an early metal's d and 0.7 for a metal's p."}, "notes": ["Our DFT code projects the states on free atoms' orbitals, made orthogonal by Löwdin's method, and our own script averages over energy, so counts and shares are approximate.", "A shell's centre is the mean energy of the middle 80% of its filled states, over all its element's atoms, and its marks are the means around their 10% and 90% points. Its count includes its share of the bonds, so a formally empty shell has one too.", "Energies are from the valence-band top, and states are counted down to −17 eV. A shell may have gaps between its marks, so its centre is a mean and needn't be a level. Weight in a distant band can pull a mark far out, and the centre too.", "The shares of the highest filled and the lowest empty state are means over any states that are degenerate with them. Those within 0.3 eV can differ, since a flatter band nearby can outweigh that state.", "The empty d shell of Cs isn't projected on, so the other atoms' shares take in part of that weight.", "These states are calculated without spin–orbit coupling, which would split Cs 5p, Rb 4p and Sb 5p.", "The remaining notes are on the crystal's structure and ground state.", "Without spin–orbit coupling, a narrow gap in r²SCAN+rVV10 of a compound of Sb, Te, Hg or Tl can be too wide as well as too narrow."], "caution": "Some of these results are doubtful; see the notes after them.", "structure": {"cell": {"a": 8.478, "b": 16.101, "c": 7.387}, "sites": [["Cs", "8j", 0.2292, 0.3301, 0], ["Rb", "4a", 0, 0, 0.25], ["Ga", "4b", 0.5, 0, 0.25], ["Sb", "8j", 0.1755, 0.5878, 0]], "relaxed_in": "r²SCAN+rVV10", "starting_structure": "a calculated one from the Alexandria database"}, "values": {"filled_shells": {"Cs 5p": {"electrons_per_atom": 6.0, "centre_eV": -9.74, "lower_mark_eV": -10.0, "upper_mark_eV": -9.2}, "Rb 4p": {"electrons_per_atom": 6.0, "centre_eV": -12.42, "lower_mark_eV": -12.7, "upper_mark_eV": -12.2}, "Ga 4s": {"electrons_per_atom": 1.2, "centre_eV": -5.98, "lower_mark_eV": -9.9, "upper_mark_eV": -4.3}, "Ga 4p": {"electrons_per_atom": 2.0, "centre_eV": null, "lower_mark_eV": null, "upper_mark_eV": -0.9}, "Sb 5s": {"electrons_per_atom": 1.6, "centre_eV": -8.14, "lower_mark_eV": -9.9, "upper_mark_eV": -5.1}, "Sb 5p": {"electrons_per_atom": 4.2, "centre_eV": -1.19, "lower_mark_eV": -3.9, "upper_mark_eV": -0.2}}, "shares_within_0.3_eV_of_the_valence_band_top_percent": {"Sb 5p": 89, "Ga 4p": 1, "the rest": 10}, "shares_within_0.3_eV_of_the_conduction_band_bottom_percent": {"Sb 5p": 26, "Ga 4s": 23, "Ga 4p": 3, "Sb 5s": 3, "the rest": 45}, "shares_of_the_highest_filled_state_percent": {"Sb 5p": 94, "the rest": 6}, "shares_of_the_lowest_empty_state_percent": {"Sb 5s": 26, "Sb 5p": 3, "Ga 4s": 3, "the rest": 68}}, "ground_state": {"method": "r²SCAN+rVV10", "program": "our DFT code", "energy_above_hull_meV_per_atom": 16, "magnetic_order": "none"}, "notes_on_the_results": {"notes": ["Part of Ga 4p lies far down, among the s bands, which pull its lower mark down to −9.1 eV, and can pull its centre too, which comes out at −3.43 eV, so neither is given as a value.", "The highest energy at which Cs 5p holds most of the states is −8.86 eV, with no empty range between that and the next filled states. The highest energy at which Rb 4p holds most of the states is −12.06 eV, and the next band begins 1.60 eV above that.", "The rest of the states lies in shells that aren't named, such as most elements' outer s, or in no orbital, as between the atoms. At the conduction-band bottom it is so large that the named shells are a poor description. Most metals' empty p shells aren't projected on, so their neighbours' counts and shares take in part of that weight."]}, "run_times": {"this_property": ["Our DFT code, r²SCAN+rVV10 single point with density of states (12 atoms, 5×5×5 k-mesh, 9×9×9 k-mesh for the density of states): 79 s on 16 vCPUs (Intel Xeon)."]}}